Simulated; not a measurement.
{"formula": "Rb2CrCl3F", "space_group": "Immm", "property": "relaxed structure and formation energy", "method": {"name": "r²SCAN+U+rVV10 (U = 1 eV on Cr)", "program": "dft", "known_error": "On oxides and halides with a U in our tests, it missed measured formation enthalpies by 0.03 eV per atom and volumes by 2% on average. Its competing phases and elements may have used any of our builds. Put on one zero, their energies agreed within 0.13 meV per atom in nine of ten, but about one magnetic run in fifty ended in another state."}, "notes": ["A learned potential took the relaxation's first steps, and DFT finished it. No distortion of lower symmetry was looked for, except any that an order of spins or orbitals brings, so the crystal may be unstable against one.", "The hull is built from a list of measured and predicted phases of these elements, in the same method. Most of those were relaxed by a learned potential and then loosely by DFT, which in a few left the potential's cell as it was.", "The energies of the metals with a U, and of O₂, F₂ and Cl₂, each have a shift that is fitted to measured formation enthalpies.", "In our tests on fluorides of Cr and Co, the method favoured the metal's higher valence by about 0.2 eV per metal atom, which bears on the energy above the hull.", "A label such as Cl1 counts that element's sites, in the structure's order.", "The formation energy is relative to bcc Rb, Cr's fitted energy, Cl₂'s fitted energy and F₂'s fitted energy.", "Our list of phases has no other structure of this formula, so none was compared.", "Its gap is called direct or indirect in the zone of the magnetic cell, which is twice as large as the crystal's primitive cell and folds its bands.", "In our tests on five chlorides and bromides, the gap in r²SCAN with a U was up to 1.5 eV too narrow. We have tested no fluoride, whose gap may be several eV too narrow.", "r²SCAN+U+rVV10 can choose the wrong magnetic order, or give one to a crystal that really has none."], "caution": "Some of these results are doubtful; see the notes after them.", "structure": {"cell": {"a": 4.012, "b": 5.201, "c": 16.649}, "sites": [["Rb", "4i", 0, 0, 0.3509], ["Cr", "2a", 0, 0, 0], ["Cl", "2d", 0.5, 0, 0.5], ["Cl", "4i", 0, 0, 0.155], ["F", "2b", 0, 0.5, 0.5]], "relaxed_in": "r²SCAN+U+rVV10 (U = 1 eV on Cr)", "before_relaxation": {"source": "a calculated one from the Alexandria database", "space_group": "Immm", "cell": {"a": 4.135, "b": 5.357, "c": 16.892}, "sites": [["Rb", "4i", 0, 0, 0.3522], ["Cr", "2a", 0, 0, 0], ["Cl", "2d", 0.5, 0, 0.5], ["Cl", "4i", 0, 0, 0.1534], ["F", "2b", 0, 0.5, 0.5]]}}, "values": {"formation_energy_eV_per_atom": -2.162, "energy_above_hull_meV_per_atom": 19, "band_gap_eV": 1.15, "gap_is_direct": false, "least_direct_gap_eV": 1.56, "density_g_per_cm3": 3.33, "volume_Å3_per_atom": 24.82, "magnetic_order": "antiferromagnetic", "kind_of_order_is_decided_in_this_method": true, "net_moment_μB_per_formula_unit": 0.0, "dimensions_of_bonding": 3, "is_polar": false, "nearest_neighbours_Å": {"Cr–F": 2.01, "Cr–Cl": 2.58, "Rb–Cl": 3.19}, "neighbours": {"Rb": "7 Cl (2 at 3.19, 1 at 3.26 and 4 at 3.29 Å) and 2 F at 3.60 Å", "Cr": "2 F at 2.01 Å (180° apart) and 4 Cl (2 at 2.58 and 2 at 2.60 Å) [CrF₂Cl₄ octahedron]", "Cl1": "2 Cr at 2.60 Å (180° apart) and 4 Rb at 3.19 Å", "Cl2": "1 Cr at 2.58 Å and 5 Rb (1 at 3.26 and 4 at 3.29 Å)", "F": "2 Cr at 2.01 Å (180° apart) and 4 Rb at 3.60 Å"}, "lowest_mixture_of_other_formulas": [{"formula": "Rb2CrCl4", "space_group": "Cmce", "share_of_atoms": 0.7, "formation_energy_eV_per_atom": -1.907, "structure_is_from": "the Materials Project"}, {"formula": "Rb2CrF5", "space_group": "Pnma", "share_of_atoms": 0.229, "formation_energy_eV_per_atom": -3.146, "structure_is_from": "the Materials Project"}, {"formula": "RbCl", "space_group": "Pm-3m", "share_of_atoms": 0.057, "formation_energy_eV_per_atom": -2.226, "structure_is_from": "the Materials Project"}, {"formula": "Cr", "share_of_atoms": 0.014}], "energy_above_that_mixture_meV_per_atom": 19}, "notes_on_the_results": {"notes": ["Through its 4 Cl and 2 F, Cr shares corners with 4 Cr (Cr–F/Cl–Cr 180°). That count leaves out Rb.", "The RbCl in the mixture lies 5 meV per atom below its usual form, which is in space group Fm-3m (COD 9009736).", "The lowest calculated mixture of competing phases rests on the fitted energy of Cr, with which that metal's compounds are usually off by 0.1 eV for each of its atoms, and seldom by over 0.3. Alloys and other metal-rich compounds of Cr are left out in r²SCAN+U+rVV10, and one of them might lower the mixture.", "Occupations of the d shells' natural orbitals, out of 1 for each spin, with U = 1 eV on Cr: Cr, majority 0.99 × 3, 0.97, 0.19 and minority 0.12, 0.09, 0.05 × 2, 0.03.", "The electrons with a U may settle in several states, and this is the lowest that a search found in this cell."]}, "run_times": {"relaxation_and_ground_state": ["The learned potential PET-OMat, first guess at the structure, which DFT may not use (7 atoms): 11 s on 4 vCPUs (Intel Xeon).", "r²SCAN+U+rVV10 single point, 7 runs (spin-polarised): from 13 s (14 atoms, 16 k-points, light settings) to 30 s (7 atoms, 240 k-points) on 4 vCPUs (Intel Xeon), summing to 2.2 min.", "r²SCAN+U+rVV10 single point, 5 runs (spin-polarised): from 4 s (14 atoms, 36 k-points, light settings) to 14 s (14 atoms, 144 k-points) on 16 vCPUs, summing to 33 s.", "r²SCAN+U+rVV10 search for the lowest filling of the orbitals, 2 runs (spin-polarised, light settings): 18 s (7 atoms, 15 k-points) and 23 s (14 atoms, 9 k-points) on 4 vCPUs (Intel Xeon).", "r²SCAN+U+rVV10 relaxation (7 atoms, 144 k-points, spin-polarised, 6 steps): 9 s on 16 vCPUs (Intel Xeon).", "r²SCAN+U+rVV10 single point with band energies, 2 runs (14 atoms, 144 k-points, spin-polarised): 18 s (bands at 42 k-points) and 19 s (bands at 66 k-points) on 16 vCPUs (Intel Xeon).", "Together these used 33 vCPU-minutes."]}}